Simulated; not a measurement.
{"formula": "Sr4Bi6O19", "space_group": "I23", "property": "Seebeck coefficient against doping and temperature", "of": {"carriers": "electrons"}, "method": {"name": "Boltzmann equation at a constant relaxation time, on r²SCAN's bands with spin–orbit coupling", "program": "The DFT code and BoltzTraP2 26.3.1", "known_error": "In our tests on 18 doped crystals with gaps under 1 eV in r²SCAN, it missed 76 measured coefficients by 24 μV/K in the median, and nine in ten by under 100."}, "notes": ["BoltzTraP2 interpolated the bands from 33 k-points that symmetry leaves distinct, and misses further points near the edges by about 1 meV.", "Each mass is that of one parabolic band with as many electrons and the same conductivity or Seebeck coefficient. Those are of the electrons alone, and count the undoped crystal's own among them.", "While one sign of carrier conducts, the coefficient depends on how the relaxation time changes with energy, and not on its length. The second set of values has scattering in proportion to the density of states, which in doped crystals missed measurements by more, nearly always falling short, and sometimes had the wrong sign.", "The highest power factor is sought among the dopings of 10¹⁷ to 10²¹ per cm³ that give the coefficient the carriers' own sign, and leave the Fermi level within 0.5 eV of the gap.", "Doping only moves the Fermi level in the static crystal's bands, which is crude at 10²¹ per cm³. Phonon drag and polarons are left out, and whether the crystal can be so doped or so heated isn't calculated."], "caution": "Some of these results are doubtful; see the notes after them.", "structure": {"cell": {"a": 9.717}, "sites": [["Sr", "8c", 0.1433, 0.1433, 0.1433], ["Bi", "12e", 0.1665, 0.5, 0], ["O", "2a", 0, 0, 0], ["O", "12d", 0.3574, 0, 0], ["O", "24f", 0.0087, 0.2845, 0.6783]], "relaxed_in": "r²SCAN", "starting_structure": "a calculated one from the Alexandria database"}, "values": {"net_doping_per_cm3": [1e+18, 1e+19, 1e+20, 1e+21], "seebeck_coefficient_microvolt_per_K": {"300 K": [-371, -184, -55, null], "600 K": [-456, -268, -104, null], "900 K": [-377, -309, -144, null]}, "seebeck_coefficient_with_scattering_by_density_of_states_microvolt_per_K": {"300 K": [-319, -140, -30, null], "600 K": [-403, -217, -63, null], "900 K": [-324, -253, -94, null]}, "conductivity_over_relaxation_time_1e18_per_ohm_m_s": {"300 K": [0.071, 0.7, 6.2, null], "600 K": [0.071, 0.66, 6.0, null], "900 K": [0.31, 0.72, 5.8, null]}, "undoped_seebeck_coefficient_microvolt_per_K": {"600 K": -566, "900 K": -386}, "undoped_seebeck_coefficient_with_scattering_by_density_of_states_microvolt_per_K": {"600 K": -521, "900 K": -333}, "undoped_conductivity_over_relaxation_time_1e18_per_ohm_m_s": {"600 K": 0.018, "900 K": 0.28}, "undoped_carriers_of_each_sign_per_cm3": {"600 K": 2.7e+17, "900 K": 4.4e+18}, "fermi_level_above_the_conduction_band_bottom_eV": {"300 K": [-0.04, 0.03, 0.19, null], "600 K": [-0.14, -0.02, 0.17, null], "900 K": [-0.15, -0.08, 0.15, null]}, "conductivity_mass_in_electron_masses": {"300 K": [0.4, 0.41, 0.45, null], "600 K": [0.42, 0.43, 0.47, null], "900 K": [0.45, 0.45, 0.49, null]}, "seebeck_mass_in_electron_masses": {"300 K": [0.38, 0.39, 0.4, null], "600 K": [0.39, 0.39, 0.41, null], "900 K": [0.4, 0.4, 0.41, null]}, "highest_power_factor_over_relaxation_time_1e10_W_per_m_K2_s": {"300 K": 2.5, "600 K": 6.8, "900 K": 12}, "doping_at_that_power_factor_per_cm3": {"300 K": 2e+19, "600 K": 6e+19, "900 K": 1e+20}, "seebeck_coefficient_at_that_power_factor_microvolt_per_K": {"300 K": -133, "600 K": -136, "900 K": -139}, "gap_of_these_bands_eV": 0.74}, "ground_state": {"method": "r²SCAN", "program": "dft", "energy_above_hull_meV_per_atom": 66, "magnetic_order": "none"}, "notes_on_the_results": {"notes": ["The undoped crystal's own electrons and holes change the coefficient by 10 μV/K or more up to 10¹⁹ per cm³ at 900 K, and the second set's often at heavier doping and lower temperature too. Those values hang on the gap, and on giving electrons and holes the same relaxation time. r²SCAN usually makes a gap too narrow. HSE06 gives these bands a gap of 1.57 eV.", "The bands have a gap of 0.74 eV, against a gap of 0.72 eV without spin–orbit coupling.", "Within 0.3 eV of their bottom, the conduction bands have minima at Γ (one valley).", "The undoped values hang on the gap, and the coefficient above all on the assumption that electrons and holes have the same relaxation time. At 300 K the gap is too wide for the sums to give them.", "A null Seebeck coefficient at one doping is where the Fermi level would lie over 0.5 eV beyond the gap, which wasn't calculated.", "The remaining notes are on the crystal's structure and ground state.", "At its size, the gap in r²SCAN is typically 20 to 40% too narrow, by our tests, and can be under half the real one."]}, "run_times": {"this_property": ["r²SCAN+SOC single point with band energies, 3 runs (29 atoms, 4×4×4 k-mesh): from 22 s to 2.5 min (both of those: bands at 11 k-points) on 16 vCPUs, summing to 4.6 min.", "BoltzTraP2, band interpolation and Boltzmann transport (29 atoms, 26 bands, 33 irreducible k-points): 7 s on 4 vCPUs (AMD EPYC).", "BoltzTraP2, band interpolation and search for valleys (29 atoms, 26 bands, 33 irreducible k-points): 3 s on 4 vCPUs (AMD EPYC).", "Together these used 74 vCPU-minutes."]}}